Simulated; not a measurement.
{"formula": "ZnBeTe2", "space_group": "Pmn2_1", "property": "point defect", "of": {"defect": "Be vacancy"}, "method": {"name": "r²SCAN+rVV10 supercell at one k-point, searched from several starting structures in PBEsol, corrected for its size, and set against HSE06's band edges", "program": "VASP 6.6.1, with our DFT code for the band edges and the permittivity, and pydefect 0.10.1 for the correction"}, "notes": ["Charges from +4 to −2 were calculated, in a supercell of 48 atoms whose images lie 9.9 Å apart. There, at one mean-value k-point, away from Γ, VASP relaxed 38 defect structures with PBEsol, and then, with r²SCAN+rVV10, the best at each charge that the defect held. A relaxation stops, often at its first step in the second functional, once it is predicted to gain under 4 meV more in the first or 8 meV in the second, and that gain is counted. One that runs out of steps may have up to 50 meV left. The size correction (after Kumagai and Oba) uses a static permittivity of 9.0 to 9.3 by axis.", "At a charge of 0 or above, the vacancy's holes can bond the anions around it in many ways. So further starting structures brought those anions together, or moved one towards the empty site. The most promising new structures, if any, were also relaxed in r²SCAN+rVV10, and count where it finds them clearly lower. A still lower one isn't ruled out.", "The remaining notes are on the crystal's structure and ground state.", "The gap in r²SCAN+rVV10 is typically 20 to 30% too narrow, by our tests.", "With spin–orbit coupling a gap in r²SCAN+rVV10 is usually too narrow, so it needn't be nearer the real one than the gap without."], "caution": "Some of these results are doubtful; see the notes after them.", "structure": {"cell": {"a": 4.121, "b": 7.19, "c": 6.796}, "sites": [["Zn", "2a", 0, 0.0901, 0], ["Be", "2a", 0, 0.4222, 0.4972], ["Te", "2a", 0, 0.1013, 0.3837], ["Te", "2a", 0, 0.4316, 0.8623]], "relaxed_in": "r²SCAN+rVV10", "starting_structure": "a calculated one from the Alexandria database"}, "values": {"host_band_gap_eV": 2.57, "stable_charges": [0, -1, -2], "further_charges_may_be_stable": true, "transition_levels": [{"charges": "0/-1", "above_valence_band_eV": null, "below_conduction_band_eV": null}, {"charges": "-1/-2", "above_valence_band_eV": 0.41, "below_conduction_band_eV": 2.16}], "formation_energy_with_fermi_level_at_valence_band_top_eV": {"0": null, "-1": 1.88, "-2": 2.29}, "formation_energy_with_fermi_level_in_mid_gap_eV": -0.29, "growth_for_these_energies": {"favours_the_defect": "most", "chemical_potentials_from_elements_at_0_K_eV": {"Be": -0.92}, "in_equilibrium_with": ["the phases into which the crystal would decompose, in its place", "elemental Te", "solid BeTe from the Materials Project"]}, "opposite_growth": {"chemical_potentials_from_elements_at_0_K_eV": {"Be": 0.0}, "in_equilibrium_with": ["the phases into which the crystal would decompose, in its place", "elemental Be"], "adds_to_formation_energy_eV": 0.92}, "unpaired_electrons": {"-1": 1, "-2": 0}}, "ground_state": {"method": "r²SCAN+rVV10", "program": "our DFT code", "energy_above_hull_meV_per_atom": 24, "magnetic_order": "none"}, "notes_on_the_results": {"notes": ["Aligned by the mean electrostatic potential, HSE06's valence-band top lies 0.27 eV below r²SCAN+rVV10's, and its conduction-band bottom 0.21 eV above r²SCAN+rVV10's, whose gap is 2.10 eV with the supercell's settings. These values leave out spin–orbit coupling, which narrows the ground state's gap by 0.25 eV. Unless it is said below, a deep level stays put while those edges move, so its depth changes by that edge's shift.", "The level (0/−1) isn't given: a further hole may well be held like the one before it, but this method can't show how deeply. It isn't known whether the defect can turn positive. At a charge of −1 the hole has a wide orbital made of the band's own states, so that hole's energy is counted from the valence-band top, and moves with it from r²SCAN to HSE06.", "At a charge of −2, its 4 nearest Te (at first 2.43 to 2.49 Å away) move about 0.05 Å inwards. At a charge of −1, with one unpaired electron and 45% of the atoms' spin on three Te, its 4 nearest Te (at first 2.43 to 2.49 Å away) move about 0.05 Å inwards.", "These energies put the crystal 24 meV per atom above its competing phases of other formulas, which is within the functional's error, so it is taken as level with them, which narrows the chemical potentials' range or fixes them.", "The following capture's numbers are only for information, and aren't settled, since a carrier has a wide orbital, which so small a cell confines. At a charge of −1 the defect can capture an electron from the conduction-band bottom, which frees 2.16 eV. The atoms then move, by 1.4 amu^½ Å in mass-weighted distance, and give 0.09 eV to phonons, so the emission peaks at 2.07 eV. Of that relaxation, 0.04 eV is the correction for the cell's size, mostly for the ions' polarisation beyond it. The motion and its forces are only those within the cell. They relax too little within the cell for the phonons' energy to be told from noise, but by a classical estimate the band is 0.16 eV wide at half its height at 300 K. As it came, that energy is 31 meV, for a Huang–Rhys factor of 2.9, which is only for information. The two states' parabolas cross 12.1 eV up, which is the classical barrier to capture without light. Any error in HSE06's gap passes into these energies.", "These further numbers aren't settled. By r²SCAN+rVV10's own states, at +4, +3, +2, +1, 0, −1 and −2, (0/−1) lies 0.02 eV inside the valence band. A carrier in a wide orbital is counted from its band edge there, and moves with it from r²SCAN to HSE06. The energy of so spread a hole depends on the cell. At its one k-point, the perfect crystal's highest filled level lies 0.42 eV below the valence-band top.", "These numbers aren't settled, and are only for information. With the Fermi level at the valence-band top, the formation energy came out at 1.81 eV or less at a charge of 0. A bound isn't a run's energy, but that of the next charge with a weakly bound carrier added.", "With the Fermi level at the valence-band top, the formation energy is 4.50 eV at a charge of +4, 3.48 eV at +3, 2.84 eV at +2 and 2.23 eV at +1. By these runs those charges are never stable, and in a larger cell the defect may not keep them.", "With the Fermi level less than 1.43 eV below the conduction-band bottom its energy is below zero, so it would form until it had pushed the Fermi level back.", "HSE06 often makes so wide a gap too narrow, by a few tenths of an eV or, in the widest, by over 2 eV, so levels may lie further from one edge or both than is given, and one just inside the true gap may be missed. The edges' error also passes into the formation energies of charged states, and of those with a shallow or localised carrier."], "on_the_method": {"known_error": "This sort of defect wasn't checked systematically, but donors' levels deeper than 0.1 eV were 0.4 eV from measured ones on average, and anion vacancies' 0.6 eV; formation energies were 0.5 eV off for Schottky and Frenkel pairs, nearly all in halides, and a like calculation of neutral oxygen vacancies was 0.8 eV off."}}, "run_times": {"this_property": ["Our DFT code, r²SCAN single point, 2 runs (8 atoms): 4 s (54 k-points) and 10 s (180 k-points) on 4 vCPUs (AMD EPYC).", "Our DFT code, r²SCAN single point with band energies, 4 runs (8 atoms, 54 k-points): from 6 s (bands at 7 k-points) to 14 s (bands at 78 k-points) on 4 vCPUs (AMD EPYC), summing to 34 s.", "Our DFT code, HSE06 single point with band energies (8 atoms, 54 k-points, bands at 3 k-points): 48 s on 16 vCPUs (AMD EPYC).", "Our DFT code, r²SCAN single point with band energies (8 atoms, 108 k-points, bands at 4 k-points): 16 s on 4 vCPUs (AMD EPYC).", "Our DFT code, r²SCAN DFPT Γ-point phonons, permittivity and Born charges with their ground state (8 atoms, 72 k-points, further k-points of its own for the field's response): 38 s on 16 vCPUs (AMD EPYC).", "pydefect, finite-size charge corrections, 41 runs: 2 to 3 s each on 4 vCPUs, summing to 83 s.", "Its runs, timed or not, include those on the perfect crystal, and any on an element, but not those behind its hull of competing phases."]}}